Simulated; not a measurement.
{"property": "binding of a point defect to a dislocation", "host": "GaN", "host_structure": "wurtzite", "dislocation": "threading edge (a-type) dislocation", "burgers_vector": "1/3⟨11-20⟩, 3.18 Å long", "line": "[0001]", "glide_plane": "{1-100}", "form": "8 ring (rings as seen along the line), which in r²SCAN lies 0.12 eV/Å above the lowest form found", "defect": "H in place of N", "series": ["Substitutes for N, and its vacancy, at the threading edge (a-type) dislocation (8 ring) in GaN, by defect", "H in place of N at the dislocations of GaN, by dislocation"], "definition": "The defect's energy in the perfect crystal less that at its best place found at the core, each over the same cell without it, so that a positive value means attraction. The defect is defined by the atoms added and removed, and may take any shape. The main value has the Fermi level at the middle of each method's own gap, and on each side the charge that HSE06 makes stable there, among those found. The cores' own bands keep their filling.", "cell": "A periodic cell of 680 atoms, 10.4 Å long along the line, has two straight dislocations of opposite sign. Each lies 18 Å from the nearest other, and the cell was strained to cancel its mean stress, except along the line. One dislocation takes the defect.", "method": "Plane-wave PAW DFT in our DFT code, at 0 K, with no vibrations or spin–orbit coupling. Every run has a cutoff of 330 eV (the middle of its fade, and below the program's default for many elements) and Gaussian smearing of 0.01 eV. r²SCAN relaxed the structures, at its own lattice. The values in HSE06 and a dielectric-dependent r²SCAN hybrid (18.4% exact exchange, which is 1/ε∞ in r²SCAN) are single points on those. Each supercell's energy follows our DFT code's search for lower electronic states, magnetic ones included. The reference is a perfect supercell of 672 atoms with the same length along the line. Forces are under 0.02 eV/Å, at the k-point (¼, ¼, ¼). Charged cells have Kumagai and Oba's correction, with r²SCAN's static permittivity (a mean of 9.9), and the two cells are aligned by the potential at the atoms farthest from the cores. A charge counts only where our own test finds its carriers bound to the defect, and not spread through the cell or along a core. A carrier that only a hybrid's own relaxation would trap is missed.", "search": "At the core the learned potential PET-MAD made 60 relaxations, from unlike sites and from random leaps. At each charge of the main search another learned potential relaxed 40 starts. DFT relaxed 16 structures: the lowest of those and some sites picked for their strain or bonding, and at other charges its own lowest and some with a bond opened. The perfect crystal was searched likewise, with 14 in DFT.", "known_errors": "This kind of calculation missed its small check against measurements. In Si, r²SCAN binds neutral O 44% and neutral B 90% more strongly than measured, and neutral Au 53% more weakly, though measurements average over sites. A weaker check of sites, mostly against images of nitride alloys, passed with 9 of 10: in eight cases in GaN, AlN and diamond (four from one experiment) r²SCAN puts the solute on the observed side of the core, as its size alone would, and in GaN it picks the dislocation that gathers more Al, but not the one that gathers more Mg. Binding energies in other hosts, and the charge levels, are unchecked. In 15 repeats, a cell with 1.8 times the atoms changed r²SCAN's binding by 0.025 eV (3%) on average, and by up to 0.08 eV (20%) for a charged dopant in GaAs. In 5, a longer line changed it by 0.016 eV (1%) on average. In 29 random cases, two searches from different seeds, one twice as wide and neither with exchanges of atoms, gave main values within 0.05 eV in 25. For a vacancy and an interstitial in SiC they differed by 0.6 and 0.7 eV (19 and 66%). In 6 cases the energy at some charge differed by over 0.1 eV, so the other charges and the levels are less sure. On 67 bindings in 14 semiconductors, r²SCAN in VASP differed by 0.024 eV (2%) on average, and at most by 0.18 eV (43%), for Cu in InP. That leaves out five in which VASP ended in another spin state, and those in which it gave no value. In 58 tests of r²SCAN, PBEsol and RPBE on small cells, these settings gave forces within 0.5% of those at 600 eV with the default cores.", "doubts": ["Some of these results are doubtful; see the notes after them."], "charge": {"at_the_core": 0, "in_the_perfect_crystal": 2}, "binding_energy_eV": {"r²SCAN": 3.47, "HSE06": 3.17, "dielectric-dependent r²SCAN hybrid": 3.28}, "agreement": "All find attraction. They span 0.30 eV, or 9% of their mean size.", "by_charge": {"+2": {"r²SCAN at the core": "2 Ga at 1.66 Å, 0.0 μB", "r²SCAN in the perfect crystal": "4 Ga at 2.09–2.43 Å, 0.0 μB", "binding_eV": {"r²SCAN": 2.78, "HSE06": 2.68}}, "+1": {"r²SCAN at the core": "2 Ga at 1.67–1.68 Å, 1.0 μB", "r²SCAN in the perfect crystal": "2 Ga at 1.76–1.79 Å, 1.0 μB", "binding_eV": {"r²SCAN": 3.89}}, "0": {"r²SCAN at the core": "2 Ga at 1.67–1.68 Å, 0.0 μB", "r²SCAN in the perfect crystal": "2 Ga at 1.67 Å, 0.0 μB", "binding_eV": {"r²SCAN": 4.46, "HSE06": 4.51}}, "−1": {"r²SCAN at the core": "2 Ga at 1.66–1.68 Å, 1.0 μB", "r²SCAN in the perfect crystal": "not calculated"}, "−2": {"r²SCAN at the core": "2 Ga at 1.66–1.68 Å, 0.0 μB", "r²SCAN in the perfect crystal": "leaves electrons in a band"}}, "charge_levels": {"about": "Transitions between the charges that count, in eV above the perfect crystal's valence edge, so with no shallow, hydrogen-like ones. HSE06 has only the charges that r²SCAN makes stable in or near its gap, at the core or in the crystal. The core's are given only within the window in which the clean core stays neutral, as judged by the clean array's bands and by opening or forming a bond to trap two carriers, with like trials of one. Here it's narrowed by a deeper trap, which separate runs found by relaxing a guest's charged form without the guest.", "r²SCAN": {"crystal's_gap": 2.37, "in_the_perfect_crystal": {"+2/0": 1.68}, "window": [0.5, 2.03], "at_the_core": {"+2/+1": 0.76, "+1/0": 0.93, "0/−1": 1.85}, "binding_eV_with_the_Fermi_level_at_the_window's_ends": [2.78, 4.65]}, "HSE06": {"crystal's_gap": 3.21, "in_the_perfect_crystal": {"+2/0": 2.28}, "window": [0.65, 2.76], "at_the_core": {"+2/+1": 1.3, "+1/0": 1.43, "0/−1": 2.5, "−1/−2": 2.59}, "binding_eV_with_the_Fermi_level_at_the_window's_ends": [2.68, 4.95]}}, "by_place": {"about": "r²SCAN's binding at each unlike place that it relaxed, with the charge 0 there and in the perfect crystal.", "columns": ["x from the core's middle (Å)", "y", "the clean site's volume (% over the crystal's)", "nearest atoms", "binding (eV)"], "rows": [[0.0, -0.6, 4.4, "2 Ga at 1.67–1.68 Å", 4.46], [2.9, 1.0, -4.2, "2 Ga at 1.60–1.76 Å", 4.22], [0.0, -0.7, 4.4, "2 Ga at 1.66–1.68 Å", 3.59], [2.7, 1.3, 15.1, "2 Ga at 1.71–1.74 Å", 2.88], [1.3, -1.8, -7.5, "3 Ga at 1.78–2.11 Å", 1.67], [13.5, -1.4, -0.8, "2 Ga at 1.69 Å", 0.07, "between the dislocations"]]}, "structures_in_r²SCAN": {"about": "Of the main states. Atoms are given in Å from the guest, with z along the line, and at the core y normal to {1-100}. The crystal's nearest neighbours are 1.95 Å apart. A Löwdin charge depends on its basis, and suits only a comparison of the two places.", "clean_core": {"period_ang": 5.18, "in_5.18_ang_of_line": {"rings_of_3_4_5_or_7_atoms": {}, "atoms_without_their_four_usual_neighbours": {"Ga bonded to 3 N": 1, "N bonded to 3 Ga": 1}}, "shortest_and_longest_bonds_ang": {"Ga–N": [1.82, 2.22]}, "least_and_greatest_bond_angle_deg": [90, 129]}, "at_the_core": {"ang_from_the_core's_middle": 0.6, "side": "the extra half-plane's (compressed)", "clean_site's_Voronoi_volume_percent_over_the_crystal's": 4.4, "clean_site's_neighbours": {"Ga": 3}, "electron's_potential_energy_at_the_clean_site_over_the_far_atoms'_eV": 0.89, "nearest_atoms": "2 Ga at 1.67–1.68 Å", "ang_off_its_site": 0.28, "host_atoms_that_moved_over_0.3_bonds": 6, "Lowdin_charge_e": -0.09, "moment_added_to_the_cell_muB": 0.0, "atoms": ["H 0.00 0.00 0.00", "Ga 1.37 -0.80 0.53", "Ga -1.44 -0.69 0.52", "N 2.70 0.34 -0.16", "Ga 0.04 0.62 -2.69", "N -2.72 0.52 -0.14", "N -1.49 -2.46 -0.16", "N -1.46 -0.66 2.44", "N 1.43 -0.80 2.43", "N 1.43 -2.55 -0.17", "N -0.59 3.06 -0.10", "N -1.46 -0.66 -2.77", "N 1.41 -0.75 -2.77", "Ga 2.49 2.06 0.62", "Ga -2.29 2.36 0.48", "Ga 0.03 0.04 3.33"]}, "in_the_perfect_crystal": {"nearest_atoms": "4 Ga at 2.09–2.43 Å", "ang_off_its_site": 0.17, "host_atoms_that_moved_over_0.3_bonds": 0, "Lowdin_charge_e": -0.15, "moment_added_to_the_cell_muB": 0.0, "charge_correction_eV": 0.23, "atoms": ["H 0.00 0.00 0.00", "Ga 0.00 -2.01 0.55", "Ga 1.74 1.01 0.55", "Ga -1.75 1.01 0.55", "Ga 0.00 0.00 -2.43", "N 0.00 -1.83 2.45", "N 1.59 0.92 2.45", "N -1.59 0.92 2.45", "Ga 0.00 0.00 3.08", "N 1.59 -2.74 -0.16", "N 3.17 -0.01 -0.16", "N -1.59 -2.74 -0.16", "N 1.58 2.75 -0.16", "N -3.17 -0.01 -0.16", "N -1.58 2.75 -0.16", "N 0.00 -1.85 -2.75", "N 1.60 0.93 -2.75", "N -1.60 0.93 -2.75"]}}, "notes_on_the_results": {"doubts": ["With the guest replaced by N again, the dislocation relaxed up to 0.41 eV below the clean cell in r²SCAN. In every method such a fall is taken off the binding of each state whose core has changed in that way, which for the main one is 0.29 eV in r²SCAN, 0.48 eV in HSE06 and 0.88 eV in the dielectric-dependent r²SCAN hybrid. A state that is only about halfway there is unsure by the whole fall, and a level includes any difference between its two charges' falls.", "Atoms over two bonds from the defect moved by up to 0.8 Å, so the core has shifted or been rebuilt, and the value holds for one defect in each 10 Å of line."]}, "run_times": ["r²SCAN relaxation of the host alone in the dipole's cell, with a search for lower electronic states, in our DFT code (680 atoms): 1,029 s on 32 vCPUs (AMD EPYC).", "a search of a defect's sites and shapes, with the learned potential PET-MAD, 2 runs (672 to 680 atoms): 378 to 509 s each on 16 vCPUs (AMD EPYC).", "r²SCAN relaxation of the defect in the dipole's cell, with a search for lower electronic states, in our DFT code, 16 runs (680 atoms): 40 to 148 s each on one H100.", "relaxations with a learned potential, and not DFT, 9 runs (672 to 680 atoms): 7 to 37 s each on one shared H100.", "r²SCAN relaxation of the host after the guest has left, in the dipole's cell, with a search for lower electronic states, in our DFT code, 6 runs (680 atoms): 51 to 56 s each on one H100.", "HSE06 single point of the defect in the dipole's cell, with a search for lower electronic states, in our DFT code, 5 runs (680 atoms): 85 to 89 s each on one H100.", "HSE06 single point of the host alone in the dipole's cell, with a search for lower electronic states, in our DFT code (680 atoms): 77 s on one H200.", "HSE06 single point of the host after the guest has left, in the dipole's cell, with a search for lower electronic states, in our DFT code, 2 runs (680 atoms): 84 to 85 s each on one H100.", "r²SCAN relaxation of carriers that the clean core traps, in the dipole's cell, with a search for lower electronic states, in our DFT code, 2 runs (680 atoms): 3,060 to 13,334 s each on 32 vCPUs (AMD EPYC).", "r²SCAN relaxation of carriers that the clean core traps, in the dipole's cell, with a search for lower electronic states, in our DFT code, 7 runs (680 atoms): 47 to 89 s each on one H100.", "HSE06 single point of carriers that the clean core traps, in the dipole's cell, with a search for lower electronic states, in our DFT code (680 atoms): 86 s on one H100.", "dielectric-dependent r²SCAN hybrid single point of the defect in the dipole's cell, with a search for lower electronic states, in our DFT code (680 atoms): 109 s on one H100.", "dielectric-dependent r²SCAN hybrid single point of the host alone in the dipole's cell, with a search for lower electronic states, in our DFT code (680 atoms): 110 s on one H100.", "dielectric-dependent r²SCAN hybrid single point of the host after the guest has left, in the dipole's cell, with a search for lower electronic states, in our DFT code (680 atoms): 109 s on one H100.", "r²SCAN relaxation of the host alone in the perfect supercell, with a search for lower electronic states, in our DFT code (672 atoms): 531 s on 32 vCPUs (AMD EPYC).", "r²SCAN relaxation of the defect in the perfect supercell, with a search for lower electronic states, in our DFT code, 14 runs (672 atoms): 660 to 3,675 s each on 32 vCPUs (AMD EPYC).", "HSE06 single point of the defect in the perfect supercell, with a search for lower electronic states, in our DFT code, 2 runs (672 atoms): 82 to 84 s each on one H100.", "HSE06 single point of the host alone in the perfect supercell, with a search for lower electronic states, in our DFT code (672 atoms): 81 s on one H100.", "dielectric-dependent r²SCAN hybrid single point of the defect in the perfect supercell, with a search for lower electronic states, in our DFT code (672 atoms): 108 s on one H100.", "dielectric-dependent r²SCAN hybrid single point of the host alone in the perfect supercell, with a search for lower electronic states, in our DFT code (672 atoms): 99 s on one H200."]}